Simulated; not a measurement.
{"formula": "CuFe2Cl8", "space_group": "C2/m", "property": "relaxed structure and formation energy", "method": {"name": "r²SCAN+U+rVV10 (U = 3 eV on Cu and 2.5 eV on Fe)", "program": "dft", "known_error": "On oxides, oxysalts and halides of mono- and divalent Cu in our tests, each left out of the fit of its elements' energies, it missed measured formation enthalpies by 0.02 eV per atom on average. Its competing phases and elements may have used any of our builds. Put on one zero, their energies agreed within 0.13 meV per atom in nine of ten, but about one magnetic run in fifty ended in another state."}, "notes": ["DFT took every step of the relaxation. No distortion of lower symmetry was looked for, except any that an order of spins or orbitals brings, so the crystal may be unstable against one.", "The hull is built from a list of measured and predicted phases of these elements, in the same method. Most of those were relaxed by a learned potential and then loosely by DFT, which in a few left the potential's cell as it was.", "The energies of the metals with a U, and of O₂, F₂ and Cl₂, each have a shift that is fitted to measured formation enthalpies.", "A label such as Cl1 counts that element's sites, in the structure's order.", "The formation energy is relative to Cu's fitted energy, Fe's fitted energy and Cl₂'s fitted energy.", "Its gap is called direct or indirect in the zone of the magnetic cell, which is twice as large as the crystal's primitive cell and folds its bands.", "In our tests on five chlorides and bromides, the gap in r²SCAN with a U was up to 1.5 eV too narrow.", "r²SCAN+U+rVV10 can choose the wrong magnetic order, or give one to a crystal that really has none.", "Where Cu is beyond divalent, the gap and the moments can be false: r²SCAN with a U gave both to LaCuO₃, whose films are paramagnetic metals (Wang et al., arXiv:2504.07369, 2025)."], "caution": "Some of these results are doubtful; see the notes after them.", "values": {"formation_energy_eV_per_atom": -0.884, "energy_above_hull_meV_per_atom": 88, "band_gap_eV": 1.1, "gap_is_direct": false, "least_direct_gap_eV": 1.15, "density_g_per_cm3": 2.8, "volume_Å3_per_atom": 24.71, "magnetic_order": "antiferromagnetic", "kind_of_order_is_decided_in_this_method": true, "net_moment_μB_per_formula_unit": 0.0, "dimensions_of_bonding": 1, "is_polar": false, "nearest_neighbours_Å": {"Fe–Cl": 2.14, "Cu–Cl": 2.29}, "neighbours": {"Cu": "6 Cl (2 at 2.29 and 4 at 2.53 Å) [CuCl₆ octahedron, uneven bonds, angles 85 to 95°]", "Fe": "4 Cl (1 at 2.14, 2 at 2.22 and 1 at 2.27 Å) [FeCl₄ tetrahedron, angles 101 to 113°]", "Cl1": "1 Fe at 2.27 Å and 1 Cu at 2.29 Å (Fe–Cl–Cu 126°)", "Cl2": "1 Fe at 2.14 Å", "Cl3": "1 Fe at 2.22 Å and 1 Cu at 2.53 Å (Fe–Cl–Cu 86°)"}, "shortest_distances_of_other_pairs_Å": {"Cu–Fe": 3.25}, "lowest_mixture_of_other_formulas": [{"formula": "FeCl3", "space_group": "R-3", "share_of_atoms": 0.727, "formation_energy_eV_per_atom": -1.054, "structure_is_from": "the Materials Project"}, {"formula": "CuCl2", "space_group": "C2/m", "share_of_atoms": 0.273, "formation_energy_eV_per_atom": -0.754, "structure_is_from": "the Materials Project"}], "energy_above_that_mixture_meV_per_atom": 88, "lower_form_from_a_second_start": {"space_group": "C2/m", "cell": {"a": 12.742, "b": 7.336, "c": 5.977, "beta": 88.75}, "sites": [["Cu", "2a", 0, 0, 0], ["Fe", "4i", 0.1796, 0, 0.6231], ["Cl", "4i", 0.1763, 0, 0.2583], ["Cl", "4i", 0.3396, 0, 0.7284], ["Cl", "8j", 0.0789, 0.2236, 0.7788]]}}, "structure": {"cell": {"a": 12.444, "b": 7.391, "c": 5.946, "beta": 96.35}, "sites": [["Cu", "2a", 0, 0, 0], ["Fe", "4i", 0.1709, 0, 0.6237], ["Cl", "4i", 0.1573, 0, 0.2404], ["Cl", "4i", 0.342, 0, 0.7225], ["Cl", "8j", 0.0861, 0.2316, 0.7642]], "relaxed_in": "r²SCAN+U+rVV10 (U = 3 eV on Cu and 2.5 eV on Fe)", "before_relaxation": {"source": "a calculated one from the Alexandria database", "space_group": "C2/m", "cell": {"a": 11.546, "b": 9.507, "c": 6.009, "beta": 97.06}, "sites": [["Cu", "2a", 0, 0, 0], ["Fe", "4i", 0.1911, 0, 0.6388], ["Cl", "4i", 0.1655, 0, 0.2619], ["Cl", "4i", 0.3763, 0, 0.7261], ["Cl", "8j", 0.1025, 0.1811, 0.7775]]}}, "notes_on_the_results": {"notes": ["The crystal's relaxation moved far from the starting structure.", "Through its 6 Cl, Cu shares edges with 2 Fe, and corners with 2 Fe. Through its 4 Cl, Fe shares an edge with 1 Cu, and a corner with 1 Cu.", "The strongest bonds, judged by their lengths, form chains, and the shortest contact between those is Cl–Cl at 3.61 Å.", "Started from a learned potential's guess instead, DFT relaxes the crystal into another form, with space group C2/m and 25.39 Å³ per atom, which is 18 meV per atom lower. That form is antiferromagnetic, with moments of up to 3.85 μB within atomic spheres.", "Neighbours in that form: Cu has 6 Cl (4 at 2.32 and 2 at 2.75 Å) [CuCl₆ octahedron, uneven bonds]. Fe has 4 Cl (1 at 2.15, 1 at 2.18 and 2 at 2.27 Å) [FeCl₄ tetrahedron, angles 93 to 114°]. Cl1 has 1 Fe at 2.18 Å and 1 Cu at 2.75 Å (Fe–Cl–Cu 126°). Cl2 has 1 Fe at 2.15 Å. Cl3 has 1 Fe at 2.27 Å and 1 Cu at 2.32 Å (Fe–Cl–Cu 88°). The shortest Cu–Fe distance is 3.18 Å.", "In that form the strongest bonds, judged by their lengths, form chains, and the shortest contact between those is Cl–Cl at 3.67 Å.", "The other values and the later notes are of the crystal, and not of that form.", "Another structure of this formula, one from Alexandria in space group C2/m too but with its atoms arranged differently, lies 18 meV per atom below the crystal. That structure has a formation energy of −0.903 eV per atom and 25.5 Å³ per atom, and is listed with 11 atoms in its primitive cell. On its own mesh of k-points, that structure's gap is 1.6 eV in r²SCAN+U+rVV10 (a full calculation may find another magnetic order, and a gap that differs by about 1 eV).", "Occupations of the d shells' natural orbitals, out of 1 for each spin, with U = 3 eV on Cu and 2.5 eV on Fe: Cu, majority 1.00 × 3, 0.99 × 2 and minority 1.00 × 4, 0.44; Fe, majority 1.00 × 4, 0.99 and minority 0.27, 0.26, 0.22, 0.13, 0.12.", "The electrons with a U may settle in several states, and this is the lowest that a search found in this cell."]}, "run_times": {"relaxation_and_ground_state": ["The learned potential PET-OMat, first guess at the structure, which DFT may not use (11 atoms): 10 s on 4 vCPUs (Intel Xeon).", "r²SCAN+U+rVV10 single point, 17 runs: from 13 s (11 atoms, 30 k-points, light settings) to 32 s (22 atoms, 12 k-points, spin-polarised, light settings) on 4 vCPUs, summing to 5.7 min.", "r²SCAN+U+rVV10 single point, 45 runs (spin-polarised): from 5 s (22 atoms, 15 k-points, light settings) to 35 s (22 atoms, 36 k-points, light settings) on 16 vCPUs, summing to 10 min.", "r²SCAN+U+rVV10 search for the lowest filling of the orbitals, 4 runs (spin-polarised, light settings): from 38 s (22 atoms, 4 k-points) to 2.5 min (11 atoms, 8 k-points) on 4 vCPUs (Intel Xeon), summing to 5.4 min.", "r²SCAN+U+rVV10 relaxation, 12 runs (spin-polarised): from 8 s (11 atoms, 30 k-points, 2 steps) to 47 s (22 atoms, 80 k-points, 4 steps) on 16 vCPUs, summing to 3.9 min.", "r²SCAN+U+rVV10 single point (11 atoms, 48 k-points, spin-polarised): 2.2 min on 4 vCPUs (Intel Xeon).", "r²SCAN+U+rVV10 single point with band energies, 2 runs (22 atoms, 72 k-points, spin-polarised): 22 s (bands at 32 k-points) and 23 s (bands at 54 k-points) on 16 vCPUs (AMD EPYC).", "Together these used 4.8 vCPU-hours."]}}